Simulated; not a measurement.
{"material": "amorphous Zn₄₈Sn₃₂Si₂₀ oxide", "family": "amorphous oxide semiconductors", "design": {"base": "Zn", "second": "Sn", "second_percent": 32, "third": "Si", "third_percent": 20, "fourth": null, "fourth_percent": 0}, "nominal_atomic_percent": {"O": 60.32, "Si": 7.94, "Sn": 12.7, "Zn": 19.05}, "method": "One cell of this glass, which learned potentials quenched from the melt and DFT then relaxed. One cell's values scatter about the glass's. Springs kept the hot anions from pairing. So fast a quench leaves more disorder than a real glass has, and the composition may really crystallise or unmix. VASP then calculated the cells in r²SCAN+rVV10 at one k-point, without spin. A cell counts as relaxed if no force is over 0.15 eV/Å. A learned potential proposes how the ions follow a strain or a field, and directions in which it slides are pinned. That can leave one cell's modulus a fifth too high. The moduli are Voigt's averages, an upper bound. Neighbours are counted within 1.32 times the cation's usual distance to its three nearest anions, and their means are over the cations. The mean bond length averages each kind of bond's median. The formation energy is from the elements' crystals and molecules, whose runs had their own cutoff and k-meshes, with no correction. The electrons' responses are plain r²SCAN's. The spectrum is of independent electrons on a finer mesh, with the empty bands raised by HSE06's shift. Tauc's line is fitted where α is 30,000 to 200,000 per cm, and no gap is given where it ends well below the cells' lowest transitions. The index is at 633 nm, from ε∞ in a finite field, with that spectrum's dispersion.", "check_against_measurements": {"summary": "Against measurements on dense films and bulk glasses of oxides and oxynitrides, this method's mean error, and its root-mean-square error in a change, were: density 1% low and 5% (45 cases); Young's modulus 18% low and 21% (29 cases); index 1% high and 3% (34 cases); dielectric constant κ 3% low and 37% (76 cases); Tauc gap 13% low and 23% (31 cases, and 1 with no value). Over amorphous materials of all sorts, they were 1% high and 2% for 50 bond lengths, and 1% high and 13% for 53 coordination numbers. No formation energy or thermal conductivity was compared.", "properties": {"density": {"bar": "met", "least_change_taken_as_resolved": "12%"}, "Young's modulus": {"bar": "missed, with an error in a change of 21% (23% among films), against a bar of 11% and 64% for predicting no change", "least_change_taken_as_resolved": "26%"}, "refractive index": {"bar": "missed, with an error in a change of 4.1% among films, against a bar of 3.5% and 19% for predicting no change", "least_change_taken_as_resolved": "7%"}, "dielectric constant κ": {"bar": "missed, with an error in a change of 37% (45% among films), against a bar of 15% and 90% for predicting no change", "least_change_taken_as_resolved": "57%"}, "mean bond length": {"bar": "missed, with an error in a change of 2.7% among films, against a bar of 2% and 22% for predicting no change", "least_change_taken_as_resolved": "4%"}, "mean coordination number": {"bar": "missed, with an error in a change of 13% (15% among films), against a bar of 10% and 69% for predicting no change", "least_change_taken_as_resolved": "17%"}}}, "atoms_in_the_cell": {"O": 62, "Si": 8, "Sn": 13, "Zn": 20}, "density_g_per_cm3": 5.405, "youngs_modulus_gpa": 108.025, "mean_coordination": 4.78, "mean_bond_length_angstrom": 1.964, "formation_energy_ev_per_atom": -1.96, "bulk_modulus_gpa": 92.631, "shear_modulus_gpa": 41.369, "failures": [], "structure_from_the_learned_potential": {"cubic_cell_side_angstrom": 10.807, "positions_angstrom": {"O": [[4.942, 8.078, 1.558], [5.989, 10.519, 3.894], [6.969, 10.365, 8.645], [10.153, 8.218, 1.523], [9.012, 4.139, 8.336], [3.101, 10.201, 3.676], [8.257, 0.313, 0.97], [10.274, 1.235, 6.529], [2.937, 9.333, 0.374], [3.214, 7.531, 3.651], [1.259, 7.577, 9.715], [6.446, 4.478, 6.0], [5.055, 9.525, 6.089], [1.545, 3.377, 1.559], [7.081, 1.303, 6.655], [3.815, 1.582, 1.742], [6.337, 2.091, 9.195], [8.198, 1.684, 3.963], [4.873, 7.761, 8.205], [10.018, 4.864, 2.03], [5.543, 10.482, 0.181], [4.348, 4.834, 2.39], [5.381, 2.426, 4.621], [3.72, 9.907, 8.485], [8.308, 7.023, 7.18], [2.876, 8.258, 6.517], [1.823, 4.915, 9.784], [1.331, 2.554, 8.518], [9.299, 6.119, 10.092], [7.571, 8.61, 1.83], [0.347, 0.465, 4.11], [6.045, 7.379, 3.687], [1.979, 0.255, 6.327], [3.933, 5.409, 5.213], [3.702, 6.732, 10.574], [9.377, 4.9, 5.179], [6.542, 8.115, 10.113], [1.462, 5.987, 6.944], [6.872, 5.412, 8.984], [0.696, 8.039, 4.98], [4.189, 1.581, 6.907], [3.27, 1.561, 9.941], [9.165, 9.997, 3.265], [4.919, 3.747, 10.793], [8.85, 9.792, 6.255], [6.789, 6.182, 1.31], [10.577, 8.479, 7.519], [0.615, 3.555, 6.196], [3.901, 4.13, 7.782], [7.923, 3.979, 0.083], [6.485, 2.22, 1.47], [2.786, 2.812, 4.627], [0.022, 3.134, 3.783], [1.658, 6.36, 1.186], [7.058, 4.514, 3.304], [8.911, 7.401, 3.822], [0.926, 10.726, 1.179], [9.994, 2.275, 1.424], [0.917, 10.63, 8.941], [9.353, 9.305, 9.685], [8.864, 1.27, 8.728], [1.101, 5.373, 4.154]], "Si": [[4.159, 8.879, 7.269], [6.392, 7.508, 2.101], [0.016, 3.452, 2.139], [8.306, 4.906, 9.609], [0.079, 4.4, 4.894], [9.058, 8.502, 2.652], [7.254, 1.098, 8.268], [2.09, 6.362, 10.397]], "Sn": [[4.591, 8.701, 10.237], [6.228, 4.279, 1.463], [4.32, 3.544, 5.944], [9.967, 10.369, 7.968], [2.563, 0.84, 8.192], [1.22, 1.797, 5.321], [2.217, 6.648, 5.198], [2.777, 10.709, 1.812], [7.553, 9.777, 10.506], [5.46, 0.652, 5.59], [5.068, 1.679, 0.037], [3.51, 6.599, 1.953], [9.233, 0.376, 4.952]], "Zn": [[1.948, 4.401, 7.865], [1.994, 3.028, 10.444], [6.741, 7.29, 8.277], [9.509, 7.478, 8.77], [3.175, 3.213, 2.746], [4.719, 8.964, 4.016], [7.004, 0.713, 2.636], [5.768, 5.704, 4.564], [1.586, 9.669, 4.795], [1.455, 7.714, 7.774], [8.36, 2.155, 0.369], [10.133, 0.417, 2.016], [9.632, 7.924, 5.756], [10.351, 6.421, 0.966], [8.131, 5.123, 6.779], [8.712, 5.525, 3.389], [0.863, 9.414, 10.536], [5.363, 4.207, 8.957], [7.233, 3.147, 4.727], [10.249, 2.705, 7.948]]}}, "structure_relaxed_by_dft": {"cubic_cell_side_angstrom": 10.771, "positions_angstrom": {"O": [[4.939, 8.055, 1.559], [6.012, 10.474, 3.879], [6.931, 10.328, 8.607], [10.145, 8.226, 1.477], [8.983, 4.124, 8.303], [3.117, 10.199, 3.711], [8.247, 0.308, 0.948], [10.225, 1.232, 6.516], [2.918, 9.275, 0.413], [3.219, 7.522, 3.647], [1.238, 7.552, 9.7], [6.406, 4.434, 5.989], [5.054, 9.487, 6.072], [1.558, 3.375, 1.567], [7.064, 1.304, 6.615], [3.808, 1.57, 1.756], [6.294, 2.093, 9.151], [8.192, 1.696, 3.933], [4.829, 7.703, 8.166], [9.989, 4.864, 2.021], [5.528, 10.443, 0.182], [4.35, 4.826, 2.401], [5.343, 2.416, 4.579], [3.71, 9.863, 8.469], [8.269, 7.003, 7.135], [2.85, 8.249, 6.479], [1.786, 4.893, 9.766], [1.324, 2.538, 8.501], [9.277, 6.103, 10.051], [7.563, 8.585, 1.789], [0.345, 0.461, 4.098], [6.061, 7.353, 3.681], [1.957, 0.247, 6.324], [3.914, 5.403, 5.206], [3.691, 6.704, 10.543], [9.333, 4.899, 5.161], [6.507, 8.078, 10.063], [1.436, 5.978, 6.921], [6.844, 5.39, 8.945], [0.677, 8.006, 4.909], [4.174, 1.563, 6.887], [3.256, 1.54, 9.929], [9.124, 9.976, 3.252], [4.884, 3.738, 10.767], [8.802, 9.753, 6.238], [6.789, 6.157, 1.294], [10.556, 8.457, 7.469], [0.597, 3.546, 6.19], [3.872, 4.108, 7.769], [7.901, 3.961, 0.081], [6.473, 2.208, 1.46], [2.767, 2.814, 4.634], [0.013, 3.124, 3.773], [1.651, 6.34, 1.201], [7.033, 4.496, 3.294], [8.893, 7.381, 3.773], [0.931, 10.72, 1.191], [9.968, 2.288, 1.391], [0.912, 10.58, 8.929], [9.324, 9.266, 9.645], [8.823, 1.27, 8.724], [1.105, 5.348, 4.137]], "Si": [[4.145, 8.842, 7.242], [6.391, 7.481, 2.091], [0.023, 3.454, 2.128], [8.276, 4.894, 9.575], [0.071, 4.39, 4.884], [9.046, 8.493, 2.616], [7.22, 1.099, 8.233], [2.08, 6.338, 10.374]], "Sn": [[4.565, 8.676, 10.206], [6.218, 4.256, 1.45], [4.308, 3.536, 5.932], [9.94, 10.335, 7.94], [2.55, 0.831, 8.186], [1.208, 1.791, 5.31], [2.202, 6.634, 5.179], [2.77, 10.662, 1.837], [7.525, 9.73, 10.467], [5.43, 0.648, 5.55], [5.047, 1.669, 0.053], [3.506, 6.584, 1.955], [9.185, 0.375, 4.942]], "Zn": [[1.931, 4.396, 7.846], [1.995, 3.016, 10.427], [6.699, 7.26, 8.227], [9.479, 7.445, 8.712], [3.185, 3.2, 2.758], [4.729, 8.924, 4.005], [7.011, 0.699, 2.602], [5.732, 5.659, 4.511], [1.587, 9.634, 4.813], [1.467, 7.7, 7.777], [8.357, 2.129, 0.302], [10.111, 0.456, 2.035], [9.593, 7.888, 5.718], [10.331, 6.408, 0.95], [8.091, 5.098, 6.748], [8.676, 5.513, 3.361], [0.79, 9.371, 10.549], [5.349, 4.165, 8.928], [7.204, 3.125, 4.704], [10.216, 2.706, 7.928]]}}, "run_times": ["melt and quench on the learned potential PET-MAD-S 1.6 (with VASP's single points, to correct its pressure), 6 runs (98 to 103 atoms): 3,395 to 6,950 s each on 16 vCPUs (AMD EPYC).", "r²SCAN+rVV10 relaxation in VASP, 6 runs (98 to 103 atoms): 519 to 2,279 s each on 16 vCPUs (AMD EPYC).", "r²SCAN response to a field in VASP, 4 runs (98 to 101 atoms): 2,668 to 3,731 s each on 16 vCPUs (AMD EPYC).", "r²SCAN+rVV10 force constants in VASP, 4 runs (98 to 101 atoms): 1,693 to 2,226 s each on 16 vCPUs (AMD EPYC).", "r²SCAN+rVV10 elastic constants in VASP, 6 runs (98 to 103 atoms): 2,347 to 4,544 s each on 16 vCPUs (AMD EPYC, Intel Xeon).", "HSE06 levels in VASP, 4 runs (98 to 101 atoms): 136 to 364 s each on 16 vCPUs (AMD EPYC, Intel Xeon).", "r²SCAN optical spectrum in VASP, 4 runs (98 to 101 atoms): 1,430 to 1,904 s each on 16 vCPUs (AMD EPYC, Intel Xeon)."]}